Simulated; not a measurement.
{"film": "amorphous In–Ga–Zn oxide (In:Ga:Zn = 3:1:2)", "defect": "an oxygen vacancy", "method": "Plane-wave PAW DFT in VASP 6.6.1, with the potentials In_d, Ga_d_GW, Zn, O and H, at 450 eV, in a periodic amorphous cell of about 72 metal atoms, made self-consistent at the one k-point (¼, ¼, ¼). Each run begins with a rough one in PBEsol, which in a charged cell gives a BRMIX warning, as it starts from neutral atoms. Every run is a single point at a structure that r²SCAN relaxed in our DFT code, in a cell that a learned potential had quenched. A defect's structure is a minimum from a search about one site. It needn't be the lowest there, nor its charge the stable one. The cell has one defect for about 100 O, and a uniform background cancels any charge. Its O are matched to the perfect film's by the least movement, which also names any vacant site, and a distance from the defect is from the nearest of that site and its H. r²SCAN and LAK are meta-GGAs, and HSE06 is a screened hybrid. A quadrupole coupling, as NMR sees it, is C_Q = eQV_zz/h, where V_zz is the largest principal value in size of the electric field gradient at the nucleus, with the atoms at rest and no spin. η is that tensor's asymmetry, from 0 to 1, and near 1 the sign of C_Q means little. Q is 2.85783 for ²H, −25.58 for ¹⁷O, 772 for ¹¹⁵In, 107 for ⁷¹Ga and 122 for ⁶⁷Zn, in mb (Pyykkö, Mol. Phys. 116, 1328, 2018), the last good to 8%. The cores are frozen, so their polarisation is left out. The atoms described are any H, any hydroxyl's O, the nearest metal to any H on metal and, where electrons are trapped, the nearby metal or pair of metals whose spheres gain most s electrons in r²SCAN. Beside an H, those must also match the metals that hold the electrons in our DFT code. If that leaves no O or no metal, the most changed one is added, which is that within 4 Å whose 1s level the defect moves most, up or down. In, Ga and Zn count as bonded to O within 2.65, 2.35 and 2.5 Å, and to H within 2.45, 2.2 and 2.25, and H to O within 1.3.", "film's_making": "The film is modelled by 7 cubic, periodic and stoichiometric cells of 168 atoms, with no surface and no hydrogen of their own. A learned potential cooled each from a melt, at 10 K/ps from 1,900 to 700 K, at no pressure. 1 more of this film's cells was dropped for beginning to crystallise. r²SCAN relaxed the cells to zero pressure, though a cube keeps a shear stress of about 1 GPa, and aged them: it put a vacancy (neutral, and +2) or a proton at each O, or a hydride beside each metal atom, relaxed, undid that and relaxed again, and kept any form that was over 0.04 eV lower with no O–O or metal–metal bond. A wider search can still find lower ones. A sputtered or ALD film isn't made so, and its structure may differ.", "known_errors": "Against PySCF's r²SCAN with all electrons in 11 small molecules, the gradients at In, Ga and Zn were on average 10 to 12% too small with the usual potentials, and 2 to 4% with semicore ones, which free the next s and p shells. With either they were about 4% too small at O, and 3% too large at H. In four cells of amorphous InGaZnO₄, semicore potentials raised In's by 10%, Ga's by 9% and Zn's by 4%. No value here is corrected for that. In five defects' cells with the usual potentials, a cutoff of 600 eV or four k-points moved an element's in r²SCAN by under 1% on average. No larger cell was tried, and no second code has repeated a film.", "lab_check": "Against seven measured couplings of Zn, Ga and O in crystalline oxides and hydroxides, r²SCAN's median miss was 20%, which misses our bar of 15%, LAK's 20% and HSE06's 18%. r²SCAN's were 20 to 26% too small at three Ga, 43% at the one Zn, and up to 17% too large at three O. With semicore potentials, which we tried afterwards, its median miss was 18%. We found none at In or H, or in a film.", "series": "Quadrupole couplings: oxygen vacancies in amorphous In–Ga–Zn oxide (In:Ga:Zn = 3:1:2)", "cell": {"name": "cell 2, site 143", "atoms_with_no_defect": "In36 Ga12 Zn24 O96", "side_Å": 12.87, "film's_density_g/cm³": 6.19}, "charge": "0", "metals_about_the_vacant_site_in_the_perfect_film": "In3Zn", "atoms_within_4_Å_of_the_defect_or_described_below,_by_their_numbers_in_this_cell,_xyz_in_Å": "the vacant site: 0.00 0.00 0.00; Zn 71: 0.59 -0.28 -1.32; In 22: -0.53 1.90 -0.37; O 109: -1.10 -0.48 2.02; In 32: 0.84 0.28 2.20; O 117: -0.86 -1.66 -1.66; O 118: 0.92 -2.30 0.71; In 26: -1.23 -2.25 0.71; O 88: 0.24 2.31 1.86; O 94: 2.56 -0.82 -1.37; O 72: 2.62 1.00 1.18; O 80: 0.59 0.69 -3.02; O 82: -3.07 -1.11 0.18; O 155: -2.12 1.39 -2.13; In 33: -2.98 0.55 1.58; O 123: -2.55 2.27 0.30; Zn 49: 2.01 -2.82 -0.75; In 28: -2.83 -0.75 -2.02; In 29: 3.61 0.99 -0.79; O 150: 1.71 -1.22 3.34; Zn 65: 2.14 2.88 1.69", "about_this_form": ["In r²SCAN this form's highest filled level lies 0.3 to 0.7 eV under the conduction edge. ", "The film doesn't go back once this defect is undone, so its changes include a lasting rearrangement."], "nuclei": [{"nucleus": "¹⁷O of atom 88", "is": "the most changed O within 4 Å", "neighbours_(and_how_many_O_each_metal_has)": "Zn at 1.99 Å (4 O), In at 2.14 Å (5 O), In at 2.30 Å (5 O), In at 2.39 Å (4 O)", "from_the_defect_Å": 2.97, "in_the_perfect_film": "Zn at 1.98 Å (4 O), In at 2.16 Å (5 O), In at 2.17 Å (6 O), In at 2.59 Å (5 O)", "moved_from_there_Å": 0.29, "in_the_perfect_film_in_r²SCAN": {"C_Q_MHz": 1.7, "η": 0.63}, "C_Q_MHz": {"r²SCAN": 0.3, "LAK": -0.29, "HSE06": -0.41}, "η": {"r²SCAN": 0.84, "LAK": 0.82, "HSE06": 0.52}}, {"nucleus": "¹¹⁵In of atom 22", "is": "a metal with a share of the trapped electrons", "neighbours": "O at 2.13, 2.17, 2.39 and 2.42 Å; nearest metal Zn at 2.63 Å", "from_the_defect_Å": 2.0, "in_the_perfect_film": "O at 2.09, 2.12, 2.13, 2.16 and 2.24 Å; nearest metal Zn at 3.18 Å", "moved_from_there_Å": 0.18, "s_electrons_gained_in_r²SCAN": 0.18, "in_the_perfect_film_in_r²SCAN": {"C_Q_MHz": 189, "η": 0.75}, "C_Q_MHz": {"r²SCAN": -341, "LAK": -358, "HSE06": -365}, "η": {"r²SCAN": 0.55, "LAK": 0.52, "HSE06": 0.54}}], "other_atoms_within_4_Å": {"columns": "the atom (and its neighbours), its distance from the defect in Å, C_Q in MHz in the perfect film in r²SCAN, the same here in r²SCAN, LAK and HSE06, and η here in r²SCAN", "rows": ["Zn 71 (3 O, was 4 O) 1.48 -14.7 4.7 -4.4 -4.5 0.94", "O 109 (In4) 2.35 1.13 1.84 1.71 2.01 0.77", "In 32 (5 O, was 6 O) 2.37 -141 342 339 359 0.27", "O 117 (In2GaZn) 2.51 1.93 3.42 3.27 3.51 0.60", "O 118 (InZn2, was In2Zn2) 2.57 -2.43 -3.77 -3.54 -4.01 0.88", "In 26 (6 O) 2.66 137 107 106 111 0.77", "O 94 (In2Zn2) 3.02 3.99 4.81 4.50 5.04 0.08", "O 72 (In2Zn2) 3.04 3.45 2.96 2.80 3.10 0.64", "O 80 (In2Zn2) 3.16 -1.85 1.12 1.00 1.14 0.27", "O 82 (In4) 3.27 -2.31 -1.54 -1.42 -1.68 0.64", "O 155 (In4) 3.31 1.55 2.87 2.83 2.99 0.27", "In 33 (6 O) 3.41 177 163 163 170 0.43", "O 123 (In3Zn) 3.43 -1.85 -1.47 -1.46 -1.52 0.78", "Zn 49 (4 O) 3.55 -26.7 -30.1 -30.6 -31.4 0.80", "In 28 (6 O) 3.56 -67 -90 -90 -95 0.54", "In 29 (5 O) 3.83 -207 -173 -172 -185 0.22", "O 150 (InGaZn) 3.95 5.10 -4.78 -4.53 -5.00 0.79", "Zn 65 (4 O) 3.97 30.2 24.6 25.0 24.8 0.27"]}, "run_times": ["r²SCAN ground state, with core levels and field gradients, in VASP, 2 runs (167 to 168 atoms): 549 to 643 s each on 16 vCPUs (AMD EPYC).", "LAK ground state, with core levels and field gradients, in VASP (167 atoms): 706 s on 16 vCPUs (Intel Xeon).", "HSE06 ground state, with core levels and field gradients, in VASP (167 atoms): 2,777 s on 16 vCPUs (AMD EPYC)."]}